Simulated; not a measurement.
{"formula": "Sr2AgAu3As4", "space_group": "P-4m2", "property": "optical response and colour of a metal", "method": {"name": "r²SCAN", "program": "dft", "known_error": "In our tests on 21 metals, its reflectance near 633 nm missed the measured one by 4 percentage points in the median, but by 19 to 28 in copper, TiN and AuAl₂, and in an earlier test by 38 in VN."}, "notes": ["The spectrum is that of independent particles, without local fields or spin–orbit coupling. The free electrons' damping isn't calculated, but taken as 0.1 eV. The transitions between bands are smeared by 0.1 eV, and their lifetimes, which would smooth peaks and dips, are left out.", "A reflectance is a flat surface's at normal incidence, and the colour is that of its mirror reflection in daylight. They and ε are means over polarisations. The film is free-standing and has that mean ε, and the sunlight is AM1.5G. The sphere is far smaller than the wavelength, and a value for a range is a mean over photon energy.", "r²SCAN puts the filled d bands of Au too high, so any transitions from them begin too low, in a true metal by some tenths of an eV.", "The lowest plasmon is taken as the first energy at which ε₁ rises through zero with an ε₂ under 2, or under 5 if that zero is sharp. The strongest peak of energy loss can lie far higher. Over 8 eV ε₁ often grazes zero, so the plasmon can be many eV wide, and another zero could have counted. Its energy hasn't been tested against measurement."], "values": {"unscreened_plasma_energy_of_free_electrons_eV": 3.79, "least_unscreened_plasma_energy_over_polarisations_eV": 2.56, "polarisation_of_plasmon_and_onset": "across c", "lowest_plasmon_eV": 12.95, "interband_onset_eV": null, "reflectance_percent": {"450 nm": 38, "550 nm": 39, "633 nm": 42, "650 nm": 44}, "permittivity_at_633_nm": {"ε1": 2.4, "ε2": 11}, "interband_ε2": {"0.5 eV": 31, "0.75 eV": 24, "1 eV": 15, "1.25 eV": 12, "1.5 eV": 14, "2 eV": 11, "3 eV": 11, "5 eV": 7.3}, "colour_CIELAB": {"L*": 69, "a*": 2, "b*": 2, "C*": 3}, "sunlight_absorbed_by_an_opaque_piece_percent": 52, "daylight_through_a_10_nm_film_percent": 38, "width_of_hyperbolic_range_eV": 0.0, "absorption_of_a_small_sphere_in_water_um2_per_um3": {"400 to 700 nm": 17, "700 to 1350 nm": 8.3}, "mean_interband_ε2_from_800_to_2500_nm": 18}, "structure": {"cell": {"a": 4.524, "c": 10.847}, "sites": [["Sr", "2g", 0, 0.5, 0.2477], ["Ag", "1a", 0, 0, 0], ["Au", "1b", 0.5, 0.5, 0], ["Au", "2g", 0, 0.5, 0.6305], ["As", "1c", 0.5, 0.5, 0.5], ["As", "1d", 0, 0, 0.5], ["As", "2g", 0, 0.5, 0.8629]], "relaxed_in": "r²SCAN", "starting_structure": "a calculated one from the Alexandria database"}, "ground_state": {"method": "r²SCAN", "program": "dft", "energy_above_hull_meV_per_atom": 92, "magnetic_order": "none"}, "notes_on_the_results": {"notes": ["The free electrons' plasma energy is 3.79 eV (4.3 across c and 2.6 along c). The plasmon is given for light polarised across c, where the crystal conducts best. That polarisation's ε₁ first rises through zero at 1.97 eV, but with an ε₂ of 9.6 that is too damped to count as a plasmon. The lowest zero that is sharp, or has little loss, is the plasmon at 12.95 eV.", "For light polarised across c, the ε₂ of the transitions between bands is already over 1 at 0.3 eV, the lowest energy that is looked at, so no onset is given. A clear window, in which it stays under 1 just above the plasmon, is looked for only where the plasmon lies under 5 eV.", "At 633 nm, by axis, ε is −0.12 + 9.6i across c and 7.3 + 14i along c.", "Between 0.5 and 5 eV, a small sphere of it in water absorbs with its most prominent peak at 1.16 eV, where its cross-section for each volume is 8.7 μm² per μm³ and ε is −4.6 + 14i for the polarisation that absorbs most. By 5 eV that cross-section has risen further, to 64. The sphere's plasmon needs ε₁ near −3.5 and a small ε₂.", "From 4.39 eV to 5.35 eV, ε₁ is negative for one polarisation and positive for another, and that is the widest of several such stretches. But to count as hyperbolic it has to be larger in size than ε₂ in both, and no such range is 0.05 eV wide. Within that stretch it comes nearest at 4.76 eV, where ε is −1.7 + 8.2i across c and 1.0 + 7.6i along c."]}, "run_times": {"this_property": ["r²SCAN single point with independent-particle optics (10 atoms, 256 k-points, 128-point k-mesh for the optics, 152 bands, k·p interpolation between the k-points): 3.3 min on 4 vCPUs (Intel Xeon)."]}}